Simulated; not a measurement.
{"formula": "Mg4Pt2In3", "space_group": "C2/m", "property": "Bader charges", "method": {"name": "r²SCAN, with Bader's analysis of the density", "program": "our DFT code", "known_error": "In our tests on over 100 crystals, our DFT code's and VASP's mean charges of an element differed by 0.01 e in the median, and by about 0.3 e at most, in perchlorates, where our DFT code's match a calculation with all the electrons."}, "notes": ["Sites are numbered by element in the order of the structure's list, and are given only where an element's atoms differ by 0.05 e or more.", "A Bader charge is not an oxidation state: in a salt it's usually smaller, and in an alloy it also counts how the atoms share the space.", "Our own script averages the atoms' charges, and gives any maximum of the density on a bond between two like atoms of a non-metal or metalloid to those atoms.", "Electrons between the atoms, as in an electride, count as an atom's unless the density has a maximum there.", "The values leave out spin–orbit coupling."], "values": {"mean_charges_e": {"Mg": 1.55, "Pt": -2.41, "In": -0.46}, "charges_of_unlike_sites_e": {"In1": 0.08, "In2": -0.74}, "mean_basin_volumes_Å3": {"Mg": 6.7, "Pt": 33.9, "In": 28.6}}, "structure": {"cell": {"a": 14.142, "b": 4.527, "c": 5.716, "beta": 99.57}, "sites": [["Mg", "4i", 0.2119, 0, 0.1645], ["Mg", "4i", 0.4182, 0, 0.6458], ["Pt", "4i", 0.396, 0, 0.1099], ["In", "2a", 0, 0, 0], ["In", "4i", 0.1505, 0, 0.6473]], "relaxed_in": "r²SCAN", "starting_structure": "a calculated one from the Alexandria database"}, "ground_state": {"method": "r²SCAN", "program": "our DFT code", "energy_above_hull_meV_per_atom": 58, "magnetic_order": "none"}, "run_times": {"this_property": ["Our DFT code, r²SCAN single point with Bader charges (9 atoms, 540 k-points): 16 s on 16 vCPUs (AMD EPYC)."]}}